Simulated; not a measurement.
{"formula": "FeRu3O6", "space_group": "Cmmm", "property": "electric field gradients and quadrupole couplings", "method": {"name": "r²SCAN+U (U = 2.5 eV on Fe)", "program": "dft", "known_error": "In our tests on 74 crystals, none a known magnet or with a U, 83 quadrupole couplings lay typically 10% from the measured ones, but small ones can be far off, and in four salts with nearly degenerate d orbitals Fe's Mössbauer splittings were mostly 1.6 to 3 times too large."}, "notes": ["The gradients are for atoms at rest. Vzz is the tensor's principal value of largest size. A coupling is the size of eQVzz/h, for the isotope's tabulated quadrupole moment Q (Stone, IAEA, INDC(NDS)-0833, 2021). A site's number counts its element's sites in the structure's order.", "The gradients are those of the magnetic state, whose order, uneven filling of the orbitals or slight distortion can give a site a gradient or an asymmetry that the structure's symmetry forbids. Where it makes a site's atoms differ, the largest is given. An NQR line leaves out the hyperfine field of that order, which would split it.", "The remaining notes are on the crystal's structure and ground state.", "r²SCAN+U can choose the wrong magnetic order, or give one to a crystal that really has none."], "caution": "Some of these results are doubtful; see the notes after them.", "values": {"sites": {"Fe": {"Vzz_1e21_V_per_m2": 14.6, "asymmetry": 0.99}, "Ru1": {"Vzz_1e21_V_per_m2": 5.45, "asymmetry": 0.11, "isotope": "101Ru", "quadrupole_coupling_size_MHz": 60.6, "highest_NQR_line_MHz": 18.1}, "Ru2": {"Vzz_1e21_V_per_m2": 11.7, "asymmetry": 0.93, "isotope": "101Ru", "quadrupole_coupling_size_MHz": 130, "highest_NQR_line_MHz": 34.8}, "O1": {"Vzz_1e21_V_per_m2": -5.44, "asymmetry": 0.5, "Vzz_axis": "along c", "isotope": "17O", "quadrupole_coupling_size_MHz": 3.36, "highest_NQR_line_MHz": 0.966}, "O2": {"Vzz_1e21_V_per_m2": -4.41, "asymmetry": 0.07, "Vzz_axis": "at 69° to its shortest bond (to Ru)", "isotope": "17O", "quadrupole_coupling_size_MHz": 2.73, "highest_NQR_line_MHz": 0.819}}}, "structure": {"cell": {"a": 7.157, "b": 10.336, "c": 2.989}, "sites": [["Fe", "2a", 0, 0, 0], ["Ru", "2b", 0.5, 0, 0], ["Ru", "4f", 0.25, 0.25, 0.5], ["O", "4j", 0, 0.1496, 0.5], ["O", "8p", 0.1896, 0.3681, 0]], "relaxed_in": "r²SCAN+U (U = 2.5 eV on Fe)", "starting_structure": "a calculated one from the Alexandria database"}, "ground_state": {"method": "r²SCAN+U", "program": "dft", "energy_above_hull_meV_per_atom": 162, "magnetic_order": "ferrimagnetic"}, "notes_on_the_results": {"notes": ["By Löwdin's projections, O1's p orbital along the axis of Vzz holds 1.77 electrons, and the two across it 1.64 each on average; O2's p orbital along the axis of Vzz holds 1.71 electrons, and the two across it 1.60 each on average. These counts move charge from anions to cations, so they compare only between sites with like neighbours, and to about 0.03 electron. In our tests an imbalance of under 0.2 electron followed the gradient poorly.", "At Fe, Ru1 and Ru2, a coarser mesh of k-points may change the gradient by up to a quarter, or by 0.04 × 10²¹ V/m² where it is small.", "Where the asymmetry is near 1, Vzz's sign and axis say little.", "The remaining notes are on the crystal's structure and ground state.", "The electrons with a U may settle in several states, and this is the lowest that a search found in this cell.", "The crystal comes out as a metal with its U, which suits insulators: a U favours moments, and an order of charges or orbitals that would open a gap can be missed.", "The ground state leaves out spin–orbit coupling, which is strong on Ru, and can change or remove the moments, and with them the order and any gap."]}, "run_times": {"this_property": ["r²SCAN+U single point with electric field gradients, 2 runs (10 atoms, spin-polarised): 63 s (1,700 k-points) and 2.9 min (3,672 k-points) on 16 vCPUs (Intel Xeon).", "r²SCAN+U single point (10 atoms, 832 k-points, spin-polarised): 49 s on 16 vCPUs (Intel Xeon).", "Together these used 76 vCPU-minutes."]}}